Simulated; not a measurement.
{"series": "Wet etching by H₂SO₅, as an oxidant, with 3 further water molecules: Si(OH)₃ bound to a bridging C", "what_changes": "the group that leaves", "about": "These values are gathered from the members' own records, and the series may have further members that aren't given here. A pair of members is compared in the methods that have both. The methods disagree on it if two put it in opposite orders, each by more than any stated margin, and it's otherwise too close to tell if one is within that margin. Signs are counted likewise. A percentage is null where the mean size is within the margin. Agreement between methods doesn't show that they're right.", "quantities": [{"quantity": "the free-energy barrier at 25 °C, in kJ/mol, as the largest rise from the separate reactants, their complex or an intermediate", "methods_and_checks": ["Each cluster is a free molecule, whose name gives the bond that breaks after a dash, or as atoms 1 and 2 of its SMILES, and one step's rate isn't a film's etch rate. The functionals' values are def2-TZVPD single points by PySCF 2.15.1, in SMD water unless another continuum is named, on B3LYP-D4's structures, which a learned potential proposed, and with B3LYP-D4's vibrations. Any CCSD(T) is Psi4 1.11's DLPNO, with MP2's correction to the basis limit and ωB97M-V's solvation. The separate reactants are the cluster alone, and the etchant with its waters, each at 1 mol/L but for water, which is pure. Every method's barrier is along the path whose top is the lowest found by ωB97M-V, though it may start from a minimum beside that path, and every method's highest free energy is on that same path, which needn't be the lowest by the other methods. These calculations missed their check against measurements. ωB97M-V's barriers are 13 kJ/mol (17%) off on average for molecules in water, and order 49 of 53 clearly different pairs rightly, but its differences are about as far off as the measured ones are large. Against films' etch rates it's 27 kJ/mol (30%) off for Si, Ge and their compounds, and 44 (54%) too low for metals' oxides. It orders only 24 of 35 clear pairs of films rightly, and wrongly makes nitride faster than silica in dilute HF, and Ge slower than Si in H₂O₂.", "In our oxidations by peroxides, ωB97M-V is on average 14 kJ/mol (about 12% of the barrier) above CCSD(T) at 100 highest saddles whose O–O is over 1.7 Å, by up to 49, but on average level with it at 292 shorter ones. So a barrier with a long O–O is probably too high, and its choice between two mechanisms with unlike O–O lengths is unreliable.", "The products' complex is the lowest oxidised form that was found, which may lie further steps beyond the last saddle.", "The etchant's parts start together, and the cost of bringing them together from a dilute bath is left out."], "members": [{"member": "Si(OH)₃–CH₃", "note": "Oxidation in several steps. Its zero leaves out the coming together of HSO₅⁻ and H₃O⁺ from a dilute bath, whose free energy is +20 kJ/mol by ωB97M-V at 1 mol/L, from three waters round each.", "ωB97M-V": 162.0, "PBE0-D3(BJ)": 137.4, "r²SCAN-D4": 101.8, "LC-ωPBE-D3(BJ)": 179.4, "ωB97M-V in C-PCM": 167.0}, {"member": "Si(OH)₃–CH₂SiH₃", "note": "Oxidation in several steps. Its zero leaves out the coming together of HSO₅⁻ and H₃O⁺ from a dilute bath, whose free energy is +20 kJ/mol by ωB97M-V at 1 mol/L, from three waters round each.", "ωB97M-V": 148.5, "PBE0-D3(BJ)": 126.4, "r²SCAN-D4": 90.1, "LC-ωPBE-D3(BJ)": 167.1, "ωB97M-V in C-PCM": 147.9}], "agreement": {"margin": 4.0, "all methods": {"on_each_member's_sign": {"agree": 2, "disagree": 0}, "on_each_pair's_order": {"agree": 1, "disagree": 0}}, "PBE0-D3(BJ) against ωB97M-V": {"on_each_member's_sign": {"agree": 2, "disagree": 0}, "on_each_pair's_order": {"agree": 1, "disagree": 0}, "mean_difference": -23.3, "mean_absolute_difference_as_percent_of_the_mean_size": 15.0, "mean_absolute_difference_in_changes_between_members_as_percent_of_their_mean_size": 18.5}, "r²SCAN-D4 against ωB97M-V": {"on_each_member's_sign": {"agree": 2, "disagree": 0}, "on_each_pair's_order": {"agree": 1, "disagree": 0}, "mean_difference": -59.3, "mean_absolute_difference_as_percent_of_the_mean_size": 38.2, "mean_absolute_difference_in_changes_between_members_as_percent_of_their_mean_size": 13.3}, "LC-ωPBE-D3(BJ) against ωB97M-V": {"on_each_member's_sign": {"agree": 2, "disagree": 0}, "on_each_pair's_order": {"agree": 1, "disagree": 0}, "mean_difference": 18.0, "mean_absolute_difference_as_percent_of_the_mean_size": 11.6, "mean_absolute_difference_in_changes_between_members_as_percent_of_their_mean_size": 8.9}, "ωB97M-V in C-PCM against ωB97M-V": {"on_each_member's_sign": {"agree": 2, "disagree": 0}, "on_each_pair's_order": {"agree": 1, "disagree": 0}, "mean_difference": 2.2, "mean_absolute_difference_as_percent_of_the_mean_size": 1.8, "mean_absolute_difference_in_changes_between_members_as_percent_of_their_mean_size": 41.5}}}, {"quantity": "the path's highest free energy above the separate reactants at 25 °C, in kJ/mol", "methods_and_checks": ["Each cluster is a free molecule, whose name gives the bond that breaks after a dash, or as atoms 1 and 2 of its SMILES, and one step's rate isn't a film's etch rate. The functionals' values are def2-TZVPD single points by PySCF 2.15.1, in SMD water unless another continuum is named, on B3LYP-D4's structures, which a learned potential proposed, and with B3LYP-D4's vibrations. Any CCSD(T) is Psi4 1.11's DLPNO, with MP2's correction to the basis limit and ωB97M-V's solvation. The separate reactants are the cluster alone, and the etchant with its waters, each at 1 mol/L but for water, which is pure. Every method's barrier is along the path whose top is the lowest found by ωB97M-V, though it may start from a minimum beside that path, and every method's highest free energy is on that same path, which needn't be the lowest by the other methods. These calculations missed their check against measurements. ωB97M-V's barriers are 13 kJ/mol (17%) off on average for molecules in water, and order 49 of 53 clearly different pairs rightly, but its differences are about as far off as the measured ones are large. Against films' etch rates it's 27 kJ/mol (30%) off for Si, Ge and their compounds, and 44 (54%) too low for metals' oxides. It orders only 24 of 35 clear pairs of films rightly, and wrongly makes nitride faster than silica in dilute HF, and Ge slower than Si in H₂O₂.", "In our oxidations by peroxides, ωB97M-V is on average 14 kJ/mol (about 12% of the barrier) above CCSD(T) at 100 highest saddles whose O–O is over 1.7 Å, by up to 49, but on average level with it at 292 shorter ones. So a barrier with a long O–O is probably too high, and its choice between two mechanisms with unlike O–O lengths is unreliable.", "The products' complex is the lowest oxidised form that was found, which may lie further steps beyond the last saddle.", "The etchant's parts start together, and the cost of bringing them together from a dilute bath is left out."], "members": [{"member": "Si(OH)₃–CH₃", "ωB97M-V": 162.0, "PBE0-D3(BJ)": 137.4, "r²SCAN-D4": 101.8, "LC-ωPBE-D3(BJ)": 179.4, "ωB97M-V in C-PCM": 167.0}, {"member": "Si(OH)₃–CH₂SiH₃", "ωB97M-V": 148.5, "PBE0-D3(BJ)": 126.4, "r²SCAN-D4": 90.1, "LC-ωPBE-D3(BJ)": 167.1, "ωB97M-V in C-PCM": 147.9}], "agreement": {"margin": 4.0, "all methods": {"on_each_member's_sign": {"agree": 2, "disagree": 0}, "on_each_pair's_order": {"agree": 1, "disagree": 0}}, "PBE0-D3(BJ) against ωB97M-V": {"on_each_member's_sign": {"agree": 2, "disagree": 0}, "on_each_pair's_order": {"agree": 1, "disagree": 0}, "mean_difference": -23.3, "mean_absolute_difference_as_percent_of_the_mean_size": 15.0, "mean_absolute_difference_in_changes_between_members_as_percent_of_their_mean_size": 18.5}, "r²SCAN-D4 against ωB97M-V": {"on_each_member's_sign": {"agree": 2, "disagree": 0}, "on_each_pair's_order": {"agree": 1, "disagree": 0}, "mean_difference": -59.3, "mean_absolute_difference_as_percent_of_the_mean_size": 38.2, "mean_absolute_difference_in_changes_between_members_as_percent_of_their_mean_size": 13.3}, "LC-ωPBE-D3(BJ) against ωB97M-V": {"on_each_member's_sign": {"agree": 2, "disagree": 0}, "on_each_pair's_order": {"agree": 1, "disagree": 0}, "mean_difference": 18.0, "mean_absolute_difference_as_percent_of_the_mean_size": 11.6, "mean_absolute_difference_in_changes_between_members_as_percent_of_their_mean_size": 8.9}, "ωB97M-V in C-PCM against ωB97M-V": {"on_each_member's_sign": {"agree": 2, "disagree": 0}, "on_each_pair's_order": {"agree": 1, "disagree": 0}, "mean_difference": 2.2, "mean_absolute_difference_as_percent_of_the_mean_size": 1.8, "mean_absolute_difference_in_changes_between_members_as_percent_of_their_mean_size": 41.5}}}, {"quantity": "the free energy of the whole reaction with the neutral reagent, between separate molecules with no explicit water at 25 °C, in kJ/mol", "methods_and_checks": ["Each cluster is a free molecule, whose name gives the bond that breaks after a dash, or as atoms 1 and 2 of its SMILES, and one step's rate isn't a film's etch rate. The functionals' values are def2-TZVPD single points by PySCF 2.15.1, in SMD water unless another continuum is named, on B3LYP-D4's structures, which a learned potential proposed, and with B3LYP-D4's vibrations. Any CCSD(T) is Psi4 1.11's DLPNO, with MP2's correction to the basis limit and ωB97M-V's solvation. The separate reactants are the cluster alone, and the etchant with its waters, each at 1 mol/L but for water, which is pure.", "Against eight measured equilibria, ωB97M-V's net reactions are 28 kJ/mol (109%) too favourable for the four in which HF replaces a borate's OH, and 6 (47%) off on average for the rest."], "members": [{"member": "Si(OH)₃–CH₃", "ωB97M-V": -348.9, "PBE0-D3(BJ)": -342.1, "r²SCAN-D4": -337.6, "LC-ωPBE-D3(BJ)": -351.2, "CCSD(T)": -355.9, "ωB97M-V in C-PCM": -350.0}, {"member": "Si(OH)₃–CH₂SiH₃", "ωB97M-V": -329.1, "PBE0-D3(BJ)": -321.5, "r²SCAN-D4": -318.1, "LC-ωPBE-D3(BJ)": -329.5, "CCSD(T)": -334.9, "ωB97M-V in C-PCM": -330.0}], "agreement": {"margin": 4.0, "all methods": {"on_each_member's_sign": {"agree": 2, "disagree": 0}, "on_each_pair's_order": {"agree": 1, "disagree": 0}}, "PBE0-D3(BJ) against ωB97M-V": {"on_each_member's_sign": {"agree": 2, "disagree": 0}, "on_each_pair's_order": {"agree": 1, "disagree": 0}, "mean_difference": 7.2, "mean_absolute_difference_as_percent_of_the_mean_size": 2.1, "mean_absolute_difference_in_changes_between_members_as_percent_of_their_mean_size": 4.0}, "r²SCAN-D4 against ωB97M-V": {"on_each_member's_sign": {"agree": 2, "disagree": 0}, "on_each_pair's_order": {"agree": 1, "disagree": 0}, "mean_difference": 11.1, "mean_absolute_difference_as_percent_of_the_mean_size": 3.3, "mean_absolute_difference_in_changes_between_members_as_percent_of_their_mean_size": 1.5}, "LC-ωPBE-D3(BJ) against ωB97M-V": {"on_each_member's_sign": {"agree": 2, "disagree": 0}, "on_each_pair's_order": {"agree": 1, "disagree": 0}, "mean_difference": -1.35, "mean_absolute_difference_as_percent_of_the_mean_size": 0.4, "mean_absolute_difference_in_changes_between_members_as_percent_of_their_mean_size": 9.6}, "CCSD(T) against ωB97M-V": {"on_each_member's_sign": {"agree": 2, "disagree": 0}, "on_each_pair's_order": {"agree": 1, "disagree": 0}, "mean_difference": -6.4, "mean_absolute_difference_as_percent_of_the_mean_size": 1.9, "mean_absolute_difference_in_changes_between_members_as_percent_of_their_mean_size": 6.1}, "ωB97M-V in C-PCM against ωB97M-V": {"on_each_member's_sign": {"agree": 2, "disagree": 0}, "on_each_pair's_order": {"agree": 1, "disagree": 0}, "mean_difference": -1.0, "mean_absolute_difference_as_percent_of_the_mean_size": 0.3, "mean_absolute_difference_in_changes_between_members_as_percent_of_their_mean_size": 1.0}}}]}